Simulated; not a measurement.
{"formula": "NaTlO2", "space_group": "R-3m", "property": "Seebeck coefficient against doping and temperature", "of": {"carriers": "electrons"}, "method": {"name": "Boltzmann equation at a constant relaxation time, on r²SCAN's bands with spin–orbit coupling", "program": "The DFT code and BoltzTraP2 26.3.1", "known_error": "In our only tests with gaps over 1 eV in r²SCAN, on three oxides and TiCoSb, whose gaps reach 2.2 eV, it fell short of all 14 measured coefficients, typically by a third."}, "notes": ["BoltzTraP2 interpolated the bands from 227 k-points that symmetry leaves distinct, and misses further points near the edges by about 1 meV.", "Each mass is that of one parabolic band with as many electrons and the same conductivity or Seebeck coefficient. Those are of the electrons alone, and count the undoped crystal's own among them.", "The values without an axis are for grains of all orientations side by side.", "While one sign of carrier conducts, the coefficient depends on how the relaxation time changes with energy, and not on its length. The second set of values has scattering in proportion to the density of states, which in doped crystals missed measurements by more, nearly always falling short, and sometimes had the wrong sign.", "The highest power factor is sought among the dopings of 10¹⁷ to 10²¹ per cm³ that give the coefficient the carriers' own sign, and leave the Fermi level within 0.5 eV of the gap.", "Doping only moves the Fermi level in the static crystal's bands, which is crude at 10²¹ per cm³. Phonon drag and polarons are left out, and whether the crystal can be so doped or so heated isn't calculated."], "caution": "Some of these results are doubtful; see the notes after them.", "structure": {"cell": {"a": 3.366, "c": 16.42}, "sites": [["Na", "3a", 0, 0, 0], ["Tl", "3b", 0, 0, 0.5], ["O", "6c", 0, 0, 0.242]], "relaxed_in": "r²SCAN", "starting_structure": "a calculated one from the Materials Project"}, "values": {"net_doping_per_cm3": [1e+18, 1e+19, 1e+20, 1e+21], "seebeck_coefficient_microvolt_per_K": {"300 K": [-323, -144, -39, null], "600 K": [-414, -223, -77, null], "900 K": [-454, -275, -111, null]}, "seebeck_coefficient_with_scattering_by_density_of_states_microvolt_per_K": {"300 K": [-273, -104, -19, null], "600 K": [-362, -174, -42, null], "900 K": [-407, -221, -65, null]}, "seebeck_coefficient_by_axis_microvolt_per_K": {"a": {"300 K": [-324, -144, -40, null], "600 K": [-415, -224, -78, null], "900 K": [-452, -276, -112, null]}, "c": {"300 K": [-323, -143, -38, null], "600 K": [-413, -222, -75, null], "900 K": [-457, -273, -108, null]}}, "conductivity_over_relaxation_time_1e18_per_ohm_m_s": {"300 K": [0.1, 1.0, 8.7, null], "600 K": [0.098, 0.96, 8.5, null], "900 K": [0.1, 0.91, 8.3, null]}, "conductivity_over_relaxation_time_by_axis_1e18_per_ohm_m_s": {"a": {"300 K": [0.11, 1.0, 9.1, null], "600 K": [0.1, 0.99, 8.9, null], "900 K": [0.1, 0.95, 8.7, null]}, "c": {"300 K": [0.096, 0.94, 7.9, null], "600 K": [0.091, 0.89, 7.7, null], "900 K": [0.092, 0.84, 7.4, null]}}, "undoped_seebeck_coefficient_microvolt_per_K": {"600 K": -704, "900 K": -461}, "undoped_seebeck_coefficient_with_scattering_by_density_of_states_microvolt_per_K": {"600 K": -814, "900 K": -517}, "undoped_seebeck_coefficient_by_axis_microvolt_per_K": {"a": {"600 K": -656, "900 K": -432}, "c": {"600 K": -818, "900 K": -531}}, "undoped_conductivity_over_relaxation_time_1e18_per_ohm_m_s": {"600 K": 0.00053, "900 K": 0.03}, "undoped_conductivity_over_relaxation_time_by_axis_1e18_per_ohm_m_s": {"a": {"600 K": 0.00056, "900 K": 0.031}, "c": {"600 K": 0.00047, "900 K": 0.026}}, "undoped_carriers_of_each_sign_per_cm3": {"600 K": 5000000000000000.0, "900 K": 3e+17}, "fermi_level_above_the_conduction_band_bottom_eV": {"300 K": [-0.03, 0.05, 0.27, null], "600 K": [-0.12, 0.02, 0.26, null], "900 K": [-0.22, -0.04, 0.24, null]}, "conductivity_mass_in_electron_masses": {"300 K": [0.27, 0.28, 0.33, null], "600 K": [0.29, 0.29, 0.33, null], "900 K": [0.3, 0.31, 0.34, null]}, "seebeck_mass_in_electron_masses": {"300 K": [0.26, 0.27, 0.28, null], "600 K": [0.27, 0.27, 0.29, null], "900 K": [0.28, 0.28, 0.29, null]}, "highest_power_factor_over_relaxation_time_1e10_W_per_m_K2_s": {"300 K": 2.1, "600 K": 5.7, "900 K": 10}, "doping_at_that_power_factor_per_cm3": {"300 K": 1e+19, "600 K": 3e+19, "900 K": 7e+19}, "seebeck_coefficient_at_that_power_factor_microvolt_per_K": {"300 K": -131, "600 K": -135, "900 K": -136}, "gap_of_these_bands_eV": 1.0}, "ground_state": {"method": "r²SCAN", "program": "dft", "energy_above_hull_meV_per_atom": 0, "magnetic_order": "none"}, "notes_on_the_results": {"notes": ["The undoped crystal's own electrons and holes change the coefficient by 10 μV/K or more up to 10¹⁸ per cm³ at 900 K, and the second set's often at heavier doping and lower temperature too. Those values hang on the gap, and on giving electrons and holes the same relaxation time. r²SCAN usually makes a gap too narrow. HSE06 gives these bands a gap of 1.80 eV.", "The bands have a gap of 1.00 eV, against a gap of 1.05 eV without spin–orbit coupling.", "Within 0.3 eV of their bottom, the conduction bands have minima at Γ (one valley).", "The undoped values hang on the gap, and the coefficient above all on the assumption that electrons and holes have the same relaxation time. At 600 K they hold only for a perfect crystal, since a real one's defects can outnumber so few carriers. At 600 K the coefficient can be tens of μV/K off, since the sums count no state over 18 kT from the Fermi level. At 300 K the gap is too wide for the sums to give them.", "A null Seebeck coefficient at one doping is where the Fermi level would lie over 0.5 eV beyond the gap, which wasn't calculated.", "The remaining notes are on the crystal's structure and ground state.", "At its size, the gap in r²SCAN is typically 20 to 40% too narrow, by our tests, and can be under half the real one."]}, "run_times": {"this_property": ["r²SCAN+SOC single point with band energies, 3 runs (4 atoms, 196 k-points): from 6 s (bands at 22 k-points) to 14 s (bands at 143 k-points) on 4 vCPUs (Intel Xeon), summing to 27 s.", "BoltzTraP2, band interpolation and Boltzmann transport (4 atoms, 6 bands, 227 irreducible k-points): 9 s on 4 vCPUs (AMD EPYC).", "BoltzTraP2, band interpolation and search for valleys (4 atoms, 6 bands, 227 irreducible k-points): 6 s on 4 vCPUs (AMD EPYC).", "Together these used 2.8 vCPU-minutes."]}}